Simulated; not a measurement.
{"material": "amorphous C₉₂H₈ at 3.156 g/cm³", "family": "covalent amorphous films", "design": {"base": "C", "second": "H", "second_percent": 8, "third": null, "third_percent": 0, "fourth": null, "fourth_percent": 0, "packing": 95}, "nominal_atomic_percent": {"C": 92.0, "H": 8.0}, "method": "One cell of this glass, which learned potentials quenched from the melt and DFT then relaxed. One cell's values scatter about the glass's. Springs hindered gas molecules from forming while it was hot, and where there is Si they also hinder any O from bonding to C or H. The density is an input. So fast a quench leaves far more dangling bonds than a real film has, and the composition may really crystallise or unmix. VASP then calculated the cells in r²SCAN+rVV10 at one k-point, without spin. A cell counts as relaxed if no force is over 0.15 eV/Å. A learned potential proposes how the ions follow a strain or a field, and directions in which it slides are pinned. That can leave one cell's modulus a fifth too high. The moduli are Voigt's averages, an upper bound. Neighbours are counted within 0.4 Å of the sum of their covalent radii but not across four-membered rings, and their means are over the atoms other than hydrogen. The mean bond length averages each kind of bond's median, and leaves out bonds to hydrogen. The formation energy is from the elements' crystals and molecules, whose runs had their own cutoff and k-meshes, with no correction. The electrons' responses are plain r²SCAN's. The spectrum is of independent electrons on a finer mesh, with the empty bands raised by HSE06's shift. The index is at 633 nm, from ε∞ in a finite field, with that spectrum's dispersion. A defect's absorption can pull a cell's index below √ε∞.", "check_against_measurements": {"summary": "Against measurements on deposited films, at their measured densities, this method's mean error, and its root-mean-square error in a change, were: Young's modulus 15% high and 31% (9 cases, and 4 with no value); index 31% high and 76% (10 cases, and 7 with no value); dielectric constant κ 4% low and 23% (13 cases, and 1 with no value). Over amorphous materials of all sorts, they were 1% high and 2% for 50 bond lengths, and 1% high and 13% for 53 coordination numbers. The index did no better than predicting no change. No formation energy or thermal conductivity was compared.", "properties": {"Young's modulus": {"bar": "missed, with an error in a change of 31%, against a bar of 22% and 143% for predicting no change", "least_change_taken_as_resolved": "37%"}, "dielectric constant κ": {"bar": "missed, with an error in a change of 23%, against a bar of 15% and 40% for predicting no change", "least_change_taken_as_resolved": "27%"}, "mean bond length": {"bar": "missed, with an error in a change of 2.7% among films, against a bar of 2% and 22% for predicting no change", "least_change_taken_as_resolved": "4%"}, "mean coordination number": {"bar": "missed, with an error in a change of 13% (15% among films), against a bar of 10% and 69% for predicting no change", "least_change_taken_as_resolved": "17%"}}, "failed": {"refractive index": "an error in a change of 76%, against a bar of 3.5% and 18% for predicting no change"}}, "atoms_in_the_cell": {"C": 97, "H": 8}, "density_g_per_cm3": 3.156, "youngs_modulus_gpa": 744.081, "mean_coordination": 3.753, "mean_bond_length_angstrom": 1.514, "formation_energy_ev_per_atom": 0.492, "pressure_gpa": 17.489, "bulk_modulus_gpa": 386.603, "shear_modulus_gpa": 315.496, "failures": [], "structure_from_the_learned_potential": {"cubic_cell_side_angstrom": 8.514, "positions_angstrom": {"C": [[2.021, 3.393, 5.712], [6.768, 0.774, 4.007], [8.166, 5.183, 6.055], [3.868, 7.621, 7.959], [4.466, 6.238, 8.25], [6.476, 0.36, 7.588], [4.201, 3.03, 6.696], [1.77, 0.334, 2.841], [7.717, 6.581, 6.161], [7.55, 0.19, 4.965], [2.261, 6.641, 1.035], [4.142, 4.62, 1.787], [0.059, 4.687, 4.831], [2.553, 0.719, 1.582], [3.593, 1.789, 7.298], [1.025, 1.309, 5.993], [5.094, 5.065, 4.165], [4.253, 0.23, 3.996], [5.737, 8.096, 6.527], [4.279, 2.338, 1.086], [8.114, 5.247, 0.108], [8.038, 6.703, 0.204], [0.288, 2.166, 2.955], [1.808, 0.582, 0.136], [2.26, 1.929, 7.897], [2.802, 5.283, 3.764], [4.592, 3.726, 0.602], [8.455, 7.298, 7.322], [0.492, 0.897, 2.557], [4.554, 1.447, 8.411], [5.155, 1.915, 2.21], [6.249, 6.727, 6.503], [3.496, 6.937, 1.871], [1.327, 2.941, 3.541], [3.477, 3.438, 5.37], [0.275, 3.197, 7.565], [3.889, 1.22, 4.775], [3.489, 7.082, 5.663], [2.669, 2.956, 2.958], [1.944, 7.517, 5.746], [3.713, 4.839, 4.875], [3.625, 5.702, 6.032], [6.217, 8.451, 2.86], [8.238, 2.296, 0.09], [7.476, 2.718, 2.754], [6.553, 6.888, 0.456], [3.844, 2.58, 4.172], [6.365, 4.66, 1.924], [6.762, 2.499, 0.388], [2.069, 0.471, 5.867], [3.478, 0.823, 6.165], [2.761, 4.506, 2.517], [6.83, 0.439, 1.601], [8.095, 4.482, 7.302], [1.433, 7.035, 7.126], [1.689, 7.385, 3.288], [6.584, 2.316, 3.943], [3.864, 8.402, 1.65], [7.993, 0.243, 7.396], [6.007, 6.168, 1.686], [6.24, 6.946, 3.024], [4.508, 6.015, 1.305], [2.283, 7.582, 8.262], [1.056, 7.194, 4.613], [1.157, 6.7, 2.072], [5.216, 4.259, 2.863], [4.095, 4.022, 7.735], [8.065, 7.26, 4.815], [5.176, 2.815, 3.394], [6.152, 3.897, 0.572], [2.107, 2.873, 0.524], [1.576, 5.299, 1.666], [5.654, 2.551, 6.576], [6.1, 8.284, 0.43], [2.86, 2.22, 1.639], [1.165, 3.829, 4.646], [8.281, 0.2, 1.486], [7.487, 6.457, 3.687], [7.686, 4.277, 2.455], [5.233, 6.497, 3.977], [1.379, 2.548, 6.782], [6.592, 1.905, 1.709], [4.207, 8.058, 6.55], [4.059, 7.32, 4.287], [5.976, 6.112, 7.86], [0.079, 7.289, 1.406], [0.216, 0.831, 0.115], [6.755, 4.81, 8.111], [3.046, 6.715, 3.322], [0.308, 4.512, 1.219], [4.79, 0.482, 2.68], [3.877, 5.288, 7.336], [8.206, 0.863, 6.048], [7.928, 5.166, 3.644], [5.943, 1.772, 7.829], [4.579, 0.026, 0.371], [0.707, 3.256, 0.559]], "H": [[1.549, 5.949, 7.102], [6.969, 2.758, 4.842], [5.683, 6.153, 5.788], [2.18, 0.888, 3.657], [5.883, 4.654, 4.812], [2.577, 3.805, 0.216], [6.337, 3.358, 6.384], [5.697, 1.827, 5.78]]}}, "structure_relaxed_by_dft": {"cubic_cell_side_angstrom": 8.514, "positions_angstrom": {"C": [[2.024, 3.38, 5.691], [6.758, 0.762, 4.0], [8.193, 5.194, 6.07], [3.863, 7.622, 7.965], [4.452, 6.238, 8.263], [6.485, 0.364, 7.601], [4.219, 3.026, 6.683], [1.762, 0.341, 2.839], [7.71, 6.587, 6.18], [7.544, 0.177, 4.954], [2.222, 6.646, 1.055], [4.138, 4.617, 1.79], [0.037, 4.673, 4.839], [2.545, 0.718, 1.576], [3.605, 1.797, 7.288], [1.04, 1.293, 5.973], [5.122, 5.041, 4.167], [4.244, 0.223, 3.984], [5.74, 8.09, 6.552], [4.281, 2.333, 1.083], [8.119, 5.246, 0.102], [8.045, 6.703, 0.189], [0.287, 2.172, 2.96], [1.808, 0.59, 0.133], [2.275, 1.951, 7.888], [2.796, 5.266, 3.771], [4.59, 3.723, 0.604], [8.454, 7.306, 7.316], [0.481, 0.9, 2.559], [4.559, 1.449, 8.407], [5.152, 1.907, 2.203], [6.239, 6.722, 6.516], [3.472, 6.941, 1.888], [1.324, 2.922, 3.558], [3.491, 3.435, 5.365], [0.286, 3.2, 7.564], [3.903, 1.215, 4.767], [3.525, 7.072, 5.665], [2.681, 2.946, 2.965], [1.917, 7.511, 5.757], [3.741, 4.832, 4.871], [3.675, 5.71, 6.033], [6.21, 8.433, 2.846], [8.237, 2.298, 0.086], [7.469, 2.719, 2.75], [6.549, 6.882, 0.458], [3.848, 2.577, 4.158], [6.366, 4.658, 1.917], [6.763, 2.498, 0.383], [2.087, 0.467, 5.87], [3.49, 0.821, 6.163], [2.774, 4.493, 2.52], [6.829, 0.425, 1.593], [8.105, 4.491, 7.316], [1.433, 7.038, 7.125], [1.665, 7.402, 3.312], [6.579, 2.321, 3.933], [3.855, 8.4, 1.647], [8.0, 0.244, 7.383], [6.006, 6.163, 1.684], [6.242, 6.93, 2.989], [4.491, 6.014, 1.313], [2.278, 7.599, 8.262], [1.022, 7.252, 4.642], [1.114, 6.677, 2.13], [5.214, 4.251, 2.863], [4.106, 4.022, 7.728], [8.024, 7.257, 4.83], [5.177, 2.81, 3.387], [6.147, 3.896, 0.566], [2.112, 2.879, 0.535], [1.561, 5.298, 1.676], [5.67, 2.556, 6.569], [6.097, 8.28, 0.429], [2.859, 2.214, 1.637], [1.188, 3.883, 4.621], [8.288, 0.205, 1.467], [7.433, 6.434, 3.735], [7.693, 4.275, 2.445], [5.266, 6.485, 3.978], [1.392, 2.568, 6.769], [6.595, 1.899, 1.703], [4.204, 8.058, 6.558], [4.067, 7.312, 4.28], [5.969, 6.101, 7.859], [0.107, 7.3, 1.352], [0.224, 0.841, 0.101], [6.757, 4.803, 8.1], [3.025, 6.73, 3.343], [0.296, 4.511, 1.223], [4.782, 0.474, 2.668], [3.866, 5.286, 7.343], [8.209, 0.898, 6.032], [7.893, 5.147, 3.663], [5.949, 1.773, 7.828], [4.576, 0.025, 0.371], [0.703, 3.257, 0.548]], "H": [[1.544, 5.948, 7.121], [6.97, 2.753, 4.837], [5.667, 6.166, 5.773], [2.173, 0.89, 3.659], [5.931, 4.628, 4.795], [2.571, 3.826, 0.277], [6.361, 3.359, 6.367], [5.712, 1.825, 5.775]]}}, "run_times": ["melt and quenches on learned NEPs in LAMMPS, and an anneal on PET-MAD-S 1.6, 6 runs (103 to 110 atoms): 7,453 to 9,628 s each on 4 vCPUs (AMD EPYC).", "r²SCAN+rVV10 relaxation in VASP, 5 runs (103 to 110 atoms): 181 to 549 s each on 16 vCPUs (AMD EPYC, Intel Xeon).", "r²SCAN response to a field in VASP, with no result, 3 runs: 28 to 81 s each on 16 vCPUs (AMD EPYC, Intel Xeon).", "r²SCAN+rVV10 elastic constants in VASP, 5 runs (103 to 110 atoms): 610 to 928 s each on 16 vCPUs (AMD EPYC).", "HSE06 levels in VASP, 4 runs (103 to 110 atoms): 70 to 401 s each on 16 vCPUs (AMD EPYC, Intel Xeon).", "r²SCAN optical spectrum in VASP, 4 runs (103 to 110 atoms): 264 to 358 s each on 16 vCPUs (AMD EPYC, Intel Xeon).", "r²SCAN response to a field in VASP (110 atoms): 3,285 s on 16 vCPUs (AMD EPYC).", "r²SCAN+rVV10 force constants in VASP (110 atoms): 1,316 s on 16 vCPUs (AMD EPYC)."]}